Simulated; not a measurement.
{"formula": "HfZr3Sb4", "space_group": "P3m1", "property": "electric field gradients and quadrupole couplings", "method": {"name": "r²SCAN", "program": "dft", "known_error": "In our tests on 74 crystals, 83 quadrupole couplings of various elements lay typically 10% from the measured ones, and within 25% four times in five, though small ones can be far off."}, "notes": ["The gradients are for atoms at rest. Vzz is the tensor's principal value of largest size. A coupling is the size of eQVzz/h, for the isotope's tabulated quadrupole moment Q (Stone, IAEA, INDC(NDS)-0833, 2021). A site's number counts its element's sites in the structure's order.", "Spin–orbit coupling is left out, which can move the gradients at and beside Hf and Sb. In our tests it moved some heavy elements' by next to nothing, and Bi's in Bi₂Se₃ by over half."], "caution": "Some of these results are doubtful; see the notes after them.", "structure": {"cell": {"a": 4.118, "c": 13.523}, "sites": [["Hf", "1a", 0, 0, 0], ["Zr", "1a", 0, 0, 0.2616], ["Zr", "1b", "1/3", "2/3", 0.4985], ["Zr", "1b", "1/3", "2/3", 0.7636], ["Sb", "1a", 0, 0, 0.6314], ["Sb", "1b", "1/3", "2/3", 0.1286], ["Sb", "1c", "2/3", "1/3", 0.3802], ["Sb", "1c", "2/3", "1/3", 0.8839]], "relaxed_in": "r²SCAN", "starting_structure": "a calculated one from the Open Quantum Materials Database"}, "values": {"sites": {"Hf": {"Vzz_1e21_V_per_m2": -9.25, "asymmetry": 0.0, "isotope": "177Hf", "quadrupole_coupling_size_MHz": 754, "highest_NQR_line_MHz": 161}, "Zr1": {"Vzz_1e21_V_per_m2": -3.52, "asymmetry": 0.0, "isotope": "91Zr", "quadrupole_coupling_size_MHz": 15.0, "highest_NQR_line_MHz": 4.49}, "Zr2": {"Vzz_1e21_V_per_m2": -3.38, "asymmetry": 0.0, "isotope": "91Zr", "quadrupole_coupling_size_MHz": 14.4, "highest_NQR_line_MHz": 4.31}, "Zr3": {"Vzz_1e21_V_per_m2": -3.5, "asymmetry": 0.0, "isotope": "91Zr", "quadrupole_coupling_size_MHz": 14.9, "highest_NQR_line_MHz": 4.47}, "Sb1": {"Vzz_1e21_V_per_m2": -2.18, "asymmetry": 0.0, "Vzz_axis": "along c", "isotope": "121Sb", "quadrupole_coupling_size_MHz": 28.6, "highest_NQR_line_MHz": 8.59}, "Sb2": {"Vzz_1e21_V_per_m2": -2.56, "asymmetry": 0.0, "Vzz_axis": "along c", "isotope": "121Sb", "quadrupole_coupling_size_MHz": 33.6, "highest_NQR_line_MHz": 10.1}, "Sb3": {"Vzz_1e21_V_per_m2": 4.23, "asymmetry": 0.0, "Vzz_axis": "along c", "isotope": "121Sb", "quadrupole_coupling_size_MHz": 55.6, "highest_NQR_line_MHz": 16.7}, "Sb4": {"Vzz_1e21_V_per_m2": 4.09, "asymmetry": 0.0, "Vzz_axis": "along c", "isotope": "121Sb", "quadrupole_coupling_size_MHz": 53.7, "highest_NQR_line_MHz": 16.1}}}, "ground_state": {"method": "r²SCAN", "program": "dft", "energy_above_hull_meV_per_atom": 40, "magnetic_order": "none"}, "notes_on_the_results": {"notes": ["By Löwdin's projections, Sb2's p orbital along the axis of Vzz holds 1.28 electrons, and the two across it 1.24 each on average; Sb3's p orbital along the axis of Vzz holds 1.25 electrons, and the two across it 1.27 each on average; Sb4's p orbital along the axis of Vzz holds 1.25 electrons, and the two across it 1.27 each on average. These counts move charge from anions to cations, so they compare only between sites with like neighbours, and to about 0.03 electron. In our tests an imbalance of under 0.2 electron followed the gradient poorly.", "At Hf, Zr1, Zr2 and Zr3, a coarser mesh of k-points may change the gradient by up to a quarter, or by 0.04 × 10²¹ V/m² where it is small.", "The remaining notes are on the crystal's structure and ground state.", "Another structure of this formula, one built by analogy with a form of Zr₃TiSb₄, in space group R3, lies 24 meV per atom below the crystal."]}, "run_times": {"this_property": ["r²SCAN single point with electric field gradients, 2 runs (8 atoms): 8 s (1,215 k-points) and 35 s (2,178 k-points) on 16 vCPUs.", "r²SCAN single point (8 atoms, 576 k-points): 66 s on 4 vCPUs (Intel Xeon).", "Together these used 16 vCPU-minutes."]}}